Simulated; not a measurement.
{"formula": "Rb3CuMn2Br9", "space_group": "P-3m1", "property": "orbital make-up of the electronic states", "method": {"name": "r²SCAN+U+rVV10 (U = 1.7 eV on Mn), with Löwdin's projections of the states", "program": "our DFT code", "known_error": "In our tests on eleven compounds of Cr to Ni, VASP's U, which acts on other orbitals than our DFT code's, gave the d states 1 to 9 points more of the valence edge, in one made the lowest empty state another band's, and moved the d states' centre up by up to 0.4 eV and the anion's p down by up to 0.6 in the five where those were compared, while another choice of orbitals often changes a share by 10 to 60% of itself."}, "notes": ["Our DFT code projects the states on free atoms' orbitals, made orthogonal by Löwdin's method, and our own script averages over energy, so counts and shares are approximate.", "A shell's centre is the mean energy of the middle 80% of its filled states, over all its element's atoms, and its marks are the means around their 10% and 90% points. Its count includes its share of the bonds, so a formally empty shell has one too.", "Energies are from the Fermi level, and states are counted down to −12 eV, or −17 for Rb 4p and Br 4p. A shell may have gaps between its marks, so its centre is a mean and needn't be a level. Weight in a distant band can pull a mark far out, and the centre too.", "The U lowers the filled states of the shell that it acts on and raises the empty ones, so these figures depend on its size.", "Densities of states are of both spins, and are converged to about 5%, except beside narrow peaks and in dips. Those at the Fermi level are averaged over about 0.1 eV, so beside a steep edge they take in its tail.", "The empty d shell of Rb isn't projected on, though those of Ca, Sr and Ba are. So the other atoms' figures take in part of that weight, and can read up to about a fifth higher than they would beside one of those three.", "The rest of the states lies in shells that aren't named, such as most elements' outer s, or in no orbital, as between the atoms. Most metals' empty p shells aren't projected on, so their neighbours' counts and shares take in part of that weight.", "These states are calculated without spin–orbit coupling, which would split Br 4p and Rb 4p.", "The remaining notes are on the crystal's structure and ground state.", "r²SCAN binds monovalent Cu in halides too weakly against divalent Cu and the metal, by 0.3 to 0.5 eV for each Cu atom in our tests against measurement. So it makes the real CuCl, CuBr and CuI unstable, and halides with less Cu too stable.", "r²SCAN+U+rVV10 can choose the wrong magnetic order, or give one to a crystal that really has none."], "caution": "The crystal's structure or ground state is in some doubt; see the notes after the results.", "structure": {"cell": {"a": 7.409, "c": 9.082}, "sites": [["Rb", "1a", 0, 0, 0], ["Rb", "2d", "1/3", "2/3", 0.3355], ["Cu", "1b", 0, 0, 0.5], ["Mn", "2d", "1/3", "2/3", 0.8257], ["Br", "3e", 0.5, 0, 0], ["Br", "6i", 0.1645, 0.8355, 0.6638]], "relaxed_in": "r²SCAN+U+rVV10 (U = 1.7 eV on Mn)", "starting_structure": "a calculated one from the Alexandria database"}, "values": {"filled_shells": {"Rb 4p": {"electrons_per_atom": 6.0, "centre_eV": -10.21, "lower_mark_eV": -10.3, "upper_mark_eV": -10.2}, "Cu 3d": {"electrons_per_atom": 9.6, "centre_eV": -2.13, "lower_mark_eV": -3.6, "upper_mark_eV": -1.0}, "Mn 3d": {"electrons_per_atom": 5.2, "centre_eV": -4.13, "lower_mark_eV": -5.1, "upper_mark_eV": -2.1}, "Br 4p": {"electrons_per_atom": 5.6, "centre_eV": -2.46, "lower_mark_eV": -4.5, "upper_mark_eV": -1.2}}, "states_at_the_fermi_level_per_eV_per_atom": 0.14, "mean_states_per_eV_per_atom_in_ranges_from_the_fermi_level": {"−1.5 to 0 eV": 0.63, "−0.3 to 0 eV": 0.13, "0 to 0.3 eV": 0.16, "0 to 1.5 eV": 0.044}, "shares_at_the_fermi_level_percent": {"Br 4p": 51, "Cu 3d": 38, "Mn 3d": 7, "the rest": 3}, "states_at_the_fermi_level_per_eV_per_atom_of_its_element": {"Cu 3d": 0.78, "Mn 3d": 0.074, "Br 4p": 0.12}}, "ground_state": {"method": "r²SCAN+U+rVV10", "program": "our DFT code", "energy_above_hull_meV_per_atom": 24, "magnetic_order": "ferrimagnetic"}, "notes_on_the_results": {"notes": ["Within 1.5 eV of the Fermi level the density of states, per eV and atom and averaged over about 0.1 eV, is highest (2.27) at the lower end of that range. Within 1.5 eV of the Fermi level it is lowest (0.000) at +1.20 eV.", "The remaining notes are on the crystal's structure and ground state.", "The Mn ions lie on a symmetry axis and, by a rough count from the net moment, may have their d level partly filled, and no run started from a Jahn–Teller distortion that alternates from ion to ion. So r²SCAN+U+rVV10 could have missed a gap that needs such a distortion, or an order of the orbitals or charges.", "The electrons with a U may settle in several states, and this is the lowest that a search found in this cell.", "The ground state's Fermi level lies about 0.5 eV below a gap of about 1.4 eV, with 1 hole between them for every 15 atoms.", "The crystal comes out as a metal with its U, which suits insulators: a U favours moments, and an order of charges or orbitals that would open a gap can be missed."]}, "run_times": {"this_property": ["Our DFT code, r²SCAN+U+rVV10 single point with density of states (15 atoms, 144 k-points, 800-point k-mesh for the density of states, spin-polarised): 2.7 min on 16 vCPUs (Intel Xeon)."]}}